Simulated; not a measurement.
{"title": "The resistivity that dilute Al adds to CoSi", "method": "Plane-wave PAW DFT in our DFT code, at 570 eV with a Fermi–Dirac smearing of 0.1 eV. In a small cell of 64 sites, r²SCAN relaxed each defect from one or more shaken starts with no symmetry, and the lowest end was searched for lower electronic and magnetic states in each functional but LAK, which is run without spin, and only where r²SCAN finds no moment. A moment that gains under 0.01 eV is dropped. That form, and up to two within 0.2 eV of it, were then relaxed with their symmetry held in a large cell of 216 sites at the crystal's own lattice, which chose between them. The resistivity is that of a lone defect in the infinite metal, to all orders in the large cell's self-consistent potential (on 5×5×5 k-points), and is averaged over its equivalent sites and orientations. One at.% is one defect for each 100 of the crystal's atoms. The final runs, which give the resistivities, moments and energies (but for those of the next lowest ends), have a smearing of 0.03 eV instead, unless a doubt says otherwise. They start from the structures and moments that were found with 0.1 eV, and have no spin where there were no moments. PBEsol, RPBE and LAK take the same structure, scaled to their own volume of the crystal. It's the cold, dilute limit, with no phonons, clusters or Kondo effect, and with no spin–orbit coupling unless that is named.", "our tests": "In our r²SCAN tests on about ten symmetric defects in six good metals, a denser mesh or a smearing of 0.04 eV changed the resistivity by at most 2%, and a cell of half the size by at most 4% (or 5% for one very weak scatterer). On 28 impurities' places, about twice as many fresh starts of the same kinds found nothing lower by more than about 0.01 eV, but other kinds of start often did. The functionals' spread is no bound on the error. In the cases that have a smearing of 0.03 eV and a denser mesh, one or three fewer divisions changed about 1,000 resistivities with no moment by a median 0.1%, and none by over 10%. Of those with a moment, they changed 2 of 164 in compounds by over 10%, and 8 of 57 in elements. In nonmagnetic hosts they changed the cells' moments by a median 6%, and about one in six by over 20%. The lab check had a smearing of 0.1 eV. Where H, B, C, N, O, F, P, S, Cl or Ar stands for a host atom, it was also searched from farther off that site. That found a lower form or pair at about one site in five, as their records say. Other guests had that search only in a few roomy hosts. About 600 of the searched sites also had a wider search in VASP, which led to a still lower form or pair at about 4% of them, so some of the rest probably have one too.", "lab check": "This method passed its lab check on elemental metals. The main method differed from the measured residual resistivities of 67 solutes and vacancies, in 12 elemental metals, by 30% on average, where our limit for passing is 35%. The 6 vacancies were off by a factor of 1.6 on average (5 too high), and the 12 solutes in cobalt by a factor of 1.6 on average (11 too low). The worst was a magnetic solute, too low by a factor of 4.9 in r²SCAN, but within a quarter in three other functionals. The main method differed from 6 less certain values, among them Ru's only two, by a factor of 2.3 on average. We found no measurement for Rh, Ir or a compound.", "host": {"formula": "CoSi", "structure": "B20", "space group": "P2_13 (198)", "a, b and c in r²SCAN, Å": [4.383, 4.383, 4.383]}, "defects": [{"defect": "Al on the Co site", "the added resistivity in the dilute limit, in µΩ·cm per at.%, as a mean over directions": {"r²SCAN": 1690.0, "PBEsol": 1370.0, "RPBE": 1320.0, "LAK": 2140.0}, "the methods' range, as % of their mean": 50, "that resistivity from the small cell, in r²SCAN": {"relaxed": 3030.0, "with the host's atoms left on their sites": 3300.0}, "the relaxed defect, in r²SCAN": {"nearest atoms' distances from it, Å (and those of their sites in the perfect crystal)": ["1 Si at 2.44 (2.34)", "3 Si at 2.48 (2.33)", "3 Co at 2.55 (2.68)", "3 Si at 2.55 (2.36)", "3 Co at 2.64 (2.72)"], "largest move of a host atom, Å": 0.18, "swelling of the crystal at a fixed number of sites, Å³, from the stress": 6.8, "Bader charge, e": 2.26, "host atoms' median Bader charges, e": {"Co": -0.53, "Si": 0.52}}, "search": {"starts": 1}, "doubts": ["Some of these results are doubtful; see the notes after them."], "notes_on_the_results": {"doubts": ["Defects add very much in this crystal, as they do in semimetals. The value is only the slope at vanishing concentration, with the pure, cold crystal's Fermi level. A whole at.% would shift and blur the bands, and may add far less, as it may at room temperature.", "The small cell's value is 79% higher, so the large one's may not have converged.", "Its r²SCAN energy of formation is about 0.4 eV lower than in the small cell, and so may not have converged.", "In r²SCAN, PBEsol, RPBE and LAK the program warns that the defect's disturbance fills the supercell."]}}, {"defect": "Al on the Si site", "the added resistivity in the dilute limit, in µΩ·cm per at.%, as a mean over directions": {"r²SCAN": 62.0, "PBEsol": 49.6, "RPBE": 50.6, "LAK": 84.2}, "the methods' range, as % of their mean": 56, "that resistivity from the small cell, in r²SCAN": {"relaxed": 72.8, "with the host's atoms left on their sites": 60.4}, "the relaxed defect, in r²SCAN": {"nearest atoms' distances from it, Å (and those of their sites in the perfect crystal)": ["1 Co at 2.35 (2.29)", "3 Co at 2.38 (2.32)", "3 Co at 2.45 (2.40)", "6 Si at 2.69 (2.71)"], "largest move of a host atom, Å": 0.06, "swelling of the crystal at a fixed number of sites, Å³, from the stress": 2.4, "Bader charge, e": 2.22, "host atoms' median Bader charges, e": {"Co": -0.52, "Si": 0.52}}, "search": {"starts": 1}, "doubts": ["Some of these results are doubtful; see the notes after them."], "notes_on_the_results": {"doubts": ["Defects add very much in this crystal, as they do in semimetals. The value is only the slope at vanishing concentration, with the pure, cold crystal's Fermi level. A whole at.% would shift and blur the bands, and may add far less, as it may at room temperature.", "The small cell's value is 17% higher, so the large one's may not have converged.", "In r²SCAN and PBEsol the program warns that the defect's disturbance fills the supercell."]}}], "where it sits": {"about": "Each place's energy over the lowest one's, in eV, with any host atom that it replaces returned to the crystal. Vibrations are left out, and this doesn't say how much dissolves. The energies depend on the host's chemical potentials, and are given at the two outer bounds, where one of its own point defects costs nothing. A compound that forms a second phase first can stop an eV or more short of either. A functional is left out if those defects lack it, or if in it they would form by themselves. A place that is lowest at both bounds is lowest at any composition, and otherwise these don't settle it.", "at the bound that is rich in Co": {"on the Co site": {"r²SCAN": 3.58, "PBEsol": 4.03, "RPBE": 3.57}, "on the Si site": {"r²SCAN": 0.0, "PBEsol": 0.0, "RPBE": 0.0}}, "at the bound that is rich in Si": {"on the Co site": {"r²SCAN": 0.34, "PBEsol": 0.02, "RPBE": 0.19}, "on the Si site": {"r²SCAN": 0.0, "PBEsol": 0.0, "RPBE": 0.0}}, "halfway between those": {"on the Co site": {"r²SCAN": 1.96, "PBEsol": 2.03, "RPBE": 1.88}, "on the Si site": {"r²SCAN": 0.0, "PBEsol": 0.0, "RPBE": 0.0}}}, "series": ["The resistivity of Al in place of an atom in conductors for wiring (those whose own defects typically add over 60 µΩ·cm per at.%)", "The resistivity of foreign atoms on the Co site of CoSi", "The resistivity of foreign atoms on the Si site of CoSi"], "structures, in r²SCAN": {"crystal": {"primitive vectors, Å": [[4.3829, 0.0, 0.0], [0.0, 4.3829, 0.0], [0.0, 0.0, 4.3829]], "atoms, Å": ["Co 0.6382 0.6382 0.6382", "Co 1.5533 3.7447 2.8296", "Co 3.7447 2.8296 1.5533", "Co 2.8296 1.5533 3.7447", "Si 3.6974 3.6974 3.6974", "Si 2.877 0.6855 1.5059", "Si 0.6855 1.5059 2.877", "Si 1.5059 2.877 0.6855"], "supercell, in primitive vectors": [[3, 0, 0], [0, 3, 0], [0, 0, 3]]}, "Al on the Co site": {"place in the crystal, Å": [0.638, 0.638, 0.638], "nearest atoms, from there": ["Al 0.029 0.029 0.029", "Si -1.379 -1.379 -1.379", "Si 0.049 0.9 -2.292", "Si 0.9 -2.292 0.049", "Si -2.292 0.049 0.9", "Co 2.09 0.904 -1.195", "Co 0.904 -1.195 2.09", "Co -1.195 2.09 0.904", "Si 2.404 0.051 0.946", "Si 0.051 0.946 2.404", "Si 0.946 2.404 0.051", "Co 0.88 -1.259 -2.117", "Co -2.117 0.88 -1.259", "Co -1.259 -2.117 0.88", "Si 3.053 -1.33 -1.309", "Si -1.309 3.053 -1.33", "Si -1.33 -1.309 3.053", "Co 0.917 3.119 -2.203", "Co 3.119 -2.203 0.917", "Co -2.203 0.917 3.119", "Co 0.912 3.128 2.224", "Co 3.128 2.224 0.912", "Co 2.224 0.912 3.128", "Si 0.038 -3.537 -2.149", "Si -2.149 0.038 -3.537", "Si -3.537 -2.149 0.038"]}, "Al on the Si site": {"place in the crystal, Å": [3.697, 3.697, 3.697], "nearest atoms, from there": ["Al 0.003 0.003 0.003", "Co 1.359 1.359 1.359", "Co -2.197 0.045 -0.893", "Co 0.045 -0.893 -2.197", "Co -0.893 -2.197 0.045", "Co 0.054 -0.884 2.285", "Co -0.884 2.285 0.054", "Co 2.285 0.054 -0.884", "Si -2.174 -0.819 1.354", "Si -0.819 1.354 -2.174", "Si 1.354 -2.174 -0.819", "Si -0.805 1.368 2.18", "Si 2.18 -0.805 1.368", "Si 1.368 2.18 -0.805", "Co -3.057 1.325 1.323", "Co 1.323 -3.057 1.325", "Co 1.325 1.323 -3.057", "Si -0.821 -3.015 2.194", "Si -3.015 2.194 -0.821", "Si 2.194 -0.821 -3.015", "Si -0.824 -3.019 -2.196", "Si -3.019 -2.196 -0.824", "Si -2.196 -0.824 -3.019", "Co -2.14 0.048 3.512", "Co 0.048 3.512 -2.14", "Co 3.512 -2.14 0.048"]}}, "run_times": ["r²SCAN relaxation of the perfect crystal in our DFT code (8 atoms): 13 s on 8 vCPUs (AMD EPYC).", "r²SCAN relaxations from several starts, without symmetry, in our DFT code, 2 runs (64 atoms): 589 to 617 s each on 16 vCPUs (AMD EPYC).", "r²SCAN search for lower electronic states in our DFT code, 2 runs (64 atoms): 319 to 469 s each on 16 vCPUs (AMD EPYC).", "PBEsol stresses of the perfect crystal, for its volume, in our DFT code (8 atoms): 18 s on 8 vCPUs (AMD EPYC).", "PBEsol search for lower electronic states in our DFT code, 2 runs (64 atoms): 99 to 132 s each on 16 vCPUs (AMD EPYC).", "RPBE stresses of the perfect crystal, for its volume, in our DFT code (8 atoms): 19 s on 8 vCPUs (AMD EPYC).", "RPBE search for lower electronic states in our DFT code, 2 runs (64 atoms): 164 to 166 s each on 16 vCPUs (AMD EPYC).", "r²SCAN relaxation in our DFT code, 2 runs (216 atoms): 223 to 357 s each on 16 vCPUs (AMD EPYC).", "r²SCAN residual resistivity in our DFT code, 8 runs (64 to 216 atoms): 11 to 47 s each on one H100.", "r²SCAN single point on the perfect supercell in our DFT code, 2 runs (64 to 216 atoms): 18 to 170 s each on 16 vCPUs (Intel Xeon).", "r²SCAN single point on the perfect supercell in our DFT code (216 atoms): 10 s on one H100.", "PBEsol residual resistivity in our DFT code, 4 runs (216 atoms): 28 to 63 s each on one H100.", "PBEsol single point on the perfect supercell in our DFT code (216 atoms): 205 s on 16 vCPUs (Intel Xeon).", "PBEsol single point on the perfect supercell in our DFT code (216 atoms): 46 s on one H100.", "RPBE residual resistivity in our DFT code, 4 runs (216 atoms): 29 to 64 s each on one H100.", "RPBE single point on the perfect supercell in our DFT code (216 atoms): 93 s on 16 vCPUs (Intel Xeon).", "RPBE single point on the perfect supercell in our DFT code (216 atoms): 13 s on one H100.", "LAK stresses of the perfect crystal, for its volume, in our DFT code (8 atoms): 24 s on 8 vCPUs (AMD EPYC).", "LAK residual resistivity in our DFT code, 4 runs (216 atoms): 43 to 72 s each on one H100.", "r²SCAN stresses of the perfect crystal, for its volume, in our DFT code (8 atoms): 35 s on 8 vCPUs (AMD EPYC)."]}